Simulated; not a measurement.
{"material": "V₃Pt on BAs(001)", "family": "metallic compounds on III–V and II–VI semiconductors", "design": {"semiconductor": "BAs", "face": "(001)", "contact": "V3Pt"}, "name": "V₃Pt on BAs(001)", "semiconductor": "BAs", "semiconductor_face": "(001)", "contact": "V3Pt", "contact_structure": "relaxed from COD 1538794", "contact_space_group": "Pm-3n", "spin": "none, so any magnetic order is left out", "terminating_element": null, "segregated_element": null, "method": "Periodic cells of alternating semiconductor and contact, each with two interfaces and its own orientation of the contact, which takes the strain. The learned potential PET-MAD chose each cell's endings and arrangement. Our DFT code then relaxed all but the semiconductor's middle in r²SCAN (PAW, 480 eV). A barrier joins r²SCAN's Fermi level to the bulk's HSE06 band edges through the electrostatic potential in that middle, with spin–orbit coupling in the valence edge. It and the interface energy are means of the cell's two interfaces. The interface energy is against the bulk semiconductor and the strained contact, whose strain energy is the learned potential's, at the chemical potentials given, which are in the middle of any range that is left free, and against the pure element for any added atoms. That with no reservoir has each cell at the potentials that favour it least, of those that the two crystals allow. A relaxation has settled once its forces are under 0.12 eV/Å and the next step promises under 0.03 eV, or once they are under 0.35 eV/Å and two steps have gained under 0.03 eV.", "check_against_measurements": {"summary": "This method failed its comparison with measurements on such contacts. Against 47 published barriers of cleanly laid contacts on III–V crystals, nearly all pure metals and two on an antimony-covered face, it was 0.30 eV off (root mean square), and 0.19 eV too low on average. The difference between two contacts on one crystal was 0.22 eV off, which is worse than the 0.17 eV of predicting none, though the difference between two semiconductors under one metal did beat that. These compounds, the ordered alloys and interface energies are unchecked. So these values are this method's, and aren't known to be a real contact's.", "properties": {}}, "notes": ["with one cell, the barrier is that of the arrangement found, and another search could give a different one", "arsenic's chemical potential is against its layers as r²SCAN relaxed them, which lie much further apart than in grey arsenic", "every interface is clean and at 0 K; the search lets the outer 3 to 4 Å of each crystal mix, which for a reactive metal can take up most or all of the contact, as that may be only 11 Å thick", "the search is short and can miss the lowest arrangement, and the barriers have no image lowering or band bending", "the k-mesh is shifted to leave out the zone's centre, so states at a band's very edge aren't sampled; a negative barrier means that the Fermi level lies in the band, and its size is rough", "VASP supplied the band edges' small steps from the k-mesh to the true extrema, and the spin–orbit shift"], "caution": "Some of these results are doubtful; see the notes after them.", "electron_barrier_eV": 1.12, "hole_barrier_eV": 0.64, "hse06_band_gap_eV": 1.76, "interface_energy_J_per_m2": 1.35, "interface_energy_with_no_reservoir_J_per_m2": 1.6, "values_are": "means over the cells", "cells_without_a_result": 0, "barrier_standard_error_eV": 0.14, "barrier_standard_error_is": "from the 0.14 eV by which such a contact's cells usually scatter", "chemical_potentials_against_the_elements_eV": {"B": -0.1, "As": -0.1, "V": -0.32, "Pt": -0.97}, "cells": [{"contact_face": "(100)", "contact_strains_percent": [0.1, 0.1], "area_angstrom2": 45.8, "formula": "As36B31Pt10V33", "electron_barrier_eV": 1.12, "hole_barrier_eV": 0.64, "interface_energy_J_per_m2": 1.35, "rough_electron_barriers_at_the_semiconductors_upper_and_lower_faces_from_the_field_in_its_middle_eV": [1.24, 0.99], "k_mesh": [4, 4, 1], "largest_force_eV_per_angstrom": 0.108, "relaxation_settled": true, "thickest_mixed_layer_angstrom": 0.0, "contact_atoms": 43, "contact_atoms_over_3.6_angstrom_from_the_semiconductors": 26, "structure_from_the_learned_potential": {"lattice_angstrom": [[6.769, 0.0, 0.0], [0.0, 6.769, 0.0], [-3.246, -0.06, 33.422]], "species": ["V", "V", "V", "V", "V", "V", "Pt", "Pt", "V", "V", "As", "As", "As", "As", "B", "B", "B", "B", "As", "As", "As", "As", "B", "B", "B", "B", "As", "As", "As", "As", "B", "B", "B", "B", "As", "As", "As", "As", "B", "B", "B", "B", "As", "As", "As", "As", "B", "B", "B", "B", "As", "As", "As", "As", "B", "B", "B", "B", "As", "As", "As", "As", "B", "B", "B", "B", "As", "As", "As", "As", "B", "B", "B", "As", "As", "As", "As", "V", "V", "V", "Pt", "Pt", "V", "V", "V", "V", "V", "V", "V", "V", "V", "V", "Pt", "Pt", "V", "V", "V", "V", "V", "V", "Pt", "Pt", "V", "V", "V", "V", "V", "V", "Pt", "Pt"], "cartesian_positions_angstrom": [[1.691, 3.379, -12.44], [5.075, 6.764, -12.434], [5.94, 4.228, -11.384], [2.556, 0.844, -11.383], [0.822, 5.918, -11.38], [4.206, 2.534, -11.383], [3.383, 5.075, -11.322], [6.769, 1.691, -11.321], [5.074, 6.771, -10.132], [1.69, 3.386, -10.128], [3.385, 1.695, -9.065], [6.768, 5.078, -9.064], [6.768, 1.695, -8.916], [3.383, 5.08, -8.916], [5.097, 5.069, -7.777], [1.713, 1.685, -7.778], [5.054, 1.7, -7.775], [1.67, 5.084, -7.775], [5.077, 3.386, -6.574], [1.692, 0.002, -6.574], [5.077, 6.769, -6.57], [1.693, 3.385, -6.57], [3.384, 3.392, -5.382], [3.385, 6.762, -5.382], [0.0, 3.378, -5.382], [-0.0, 6.777, -5.382], [3.385, 5.077, -4.183], [3.385, 1.693, -4.191], [0.001, 5.078, -4.191], [0.0, 1.693, -4.183], [5.077, 1.692, -2.992], [5.077, 5.077, -2.992], [1.692, 1.692, -2.992], [1.692, 5.077, -2.992], [5.077, 3.384, -1.795], [5.077, 6.769, -1.795], [1.692, 3.384, -1.795], [1.692, 6.769, -1.795], [0.0, 6.769, -0.598], [0.0, 3.384, -0.598], [3.384, 6.769, -0.598], [3.384, 3.384, -0.598], [0.0, 1.692, 0.598], [0.0, 5.077, 0.598], [3.384, 1.692, 0.598], [3.384, 5.077, 0.598], [1.692, 5.077, 1.795], [1.692, 1.692, 1.795], [5.077, 5.077, 1.795], [5.077, 1.692, 1.795], [1.692, 6.769, 2.992], [1.692, 3.384, 2.992], [5.077, 6.769, 2.992], [5.077, 3.384, 2.992], [3.38, 3.384, 4.188], [3.384, 6.766, 4.182], [0.002, 3.382, 4.198], [0.002, 6.77, 4.184], [3.38, 5.082, 5.384], [3.382, 1.684, 5.374], [0.0, 5.09, 5.385], [0.003, 1.68, 5.391], [5.067, 1.678, 6.574], [5.078, 5.089, 6.577], [1.705, 1.673, 6.589], [1.685, 5.088, 6.592], [1.709, 3.38, 7.729], [5.093, 3.382, 7.73], [4.964, 0.004, 7.782], [1.749, 6.767, 7.838], [3.403, 3.38, 8.894], [6.748, 0.025, 8.897], [0.018, 3.349, 8.913], [3.406, 1.697, 10.025], [0.118, 5.055, 10.056], [0.114, 1.698, 10.234], [3.419, 4.874, 10.331], [5.022, 6.761, 10.37], [1.902, 6.713, 10.836], [5.214, 3.341, 11.377], [3.534, 1.655, 12.484], [0.13, 5.004, 12.502], [1.028, 2.431, 12.538], [6.112, 0.799, 12.577], [2.622, 4.176, 12.606], [4.291, 5.847, 12.611], [1.839, 6.709, 13.615], [5.22, 3.32, 13.629], [0.976, 4.176, 14.893], [4.356, 0.775, 14.886], [2.672, 2.452, 14.909], [6.072, 5.857, 14.888], [3.518, 4.999, 14.944], [0.144, 1.634, 14.916], [1.827, 6.702, 16.073], [5.214, 3.313, 16.093], [2.672, 4.161, 17.308], [6.059, 0.781, 17.295], [4.373, 5.861, 17.305], [0.986, 2.477, 17.302], [0.134, 5.009, 17.302], [3.523, 1.624, 17.305], [1.827, 6.7, 18.498], [5.213, 3.315, 18.518], [0.977, 4.169, 19.714], [4.361, 0.783, 19.717], [2.68, 2.465, 19.713], [6.067, 5.852, 19.714], [3.523, 5.012, 19.686], [0.139, 1.625, 19.683]]}, "structure_relaxed_in_r2scan": {"lattice_angstrom": [[6.769, 0.0, 0.0], [0.0, 6.769, 0.0], [-3.243, -0.069, 33.467]], "species": ["V", "V", "V", "V", "V", "V", "Pt", "Pt", "V", "V", "As", "As", "As", "As", "B", "B", "B", "B", "As", "As", "As", "As", "B", "B", "B", "B", "As", "As", "As", "As", "B", "B", "B", "B", "As", "As", "As", "As", "B", "B", "B", "B", "As", "As", "As", "As", "B", "B", "B", "B", "As", "As", "As", "As", "B", "B", "B", "B", "As", "As", "As", "As", "B", "B", "B", "B", "As", "As", "As", "As", "B", "B", "B", "As", "As", "As", "As", "V", "V", "V", "Pt", "Pt", "V", "V", "V", "V", "V", "V", "V", "V", "V", "V", "Pt", "Pt", "V", "V", "V", "V", "V", "V", "Pt", "Pt", "V", "V", "V", "V", "V", "V", "Pt", "Pt"], "cartesian_positions_angstrom": [[1.689, 3.383, -12.51], [5.075, 6.766, -12.503], [5.936, 4.226, -11.432], [2.551, 0.842, -11.436], [0.828, 5.924, -11.434], [4.212, 2.537, -11.43], [3.384, 5.074, -11.405], [6.764, 1.69, -11.406], [5.073, 6.769, -10.192], [1.688, 3.386, -10.206], [3.383, 1.693, -9.077], [6.768, 5.074, -9.077], [6.769, 1.691, -8.949], [3.385, 5.079, -8.948], [5.093, 5.055, -7.792], [1.708, 1.671, -7.792], [5.06, 1.712, -7.793], [1.676, 5.096, -7.793], [5.077, 3.383, -6.575], [1.692, -0.001, -6.575], [5.077, 6.768, -6.588], [1.692, 3.384, -6.589], [3.382, 3.392, -5.382], [3.387, 6.76, -5.382], [0.003, 3.375, -5.383], [-0.003, 6.777, -5.382], [3.384, 5.076, -4.182], [3.385, 1.692, -4.191], [-0.0, 5.076, -4.191], [0.0, 1.692, -4.182], [5.077, 1.692, -2.992], [5.077, 5.077, -2.992], [1.692, 1.692, -2.992], [1.692, 5.077, -2.992], [5.077, 3.384, -1.795], [5.077, 6.769, -1.795], [1.692, 3.384, -1.795], [1.692, 6.769, -1.795], [0.0, 6.769, -0.598], [0.0, 3.384, -0.598], [3.384, 6.769, -0.598], [3.384, 3.384, -0.598], [0.0, 1.692, 0.598], [0.0, 5.077, 0.598], [3.384, 1.692, 0.598], [3.384, 5.077, 0.598], [1.692, 5.077, 1.795], [1.692, 1.692, 1.795], [5.077, 5.077, 1.795], [5.077, 1.692, 1.795], [1.692, 6.769, 2.992], [1.692, 3.384, 2.992], [5.077, 6.769, 2.992], [5.077, 3.384, 2.992], [3.379, 3.387, 4.189], [3.385, 6.771, 4.185], [0.002, 3.385, 4.191], [0.002, 6.773, 4.182], [3.378, 5.086, 5.387], [3.385, 1.689, 5.38], [-0.002, 5.092, 5.378], [0.006, 1.683, 5.386], [5.08, 1.681, 6.572], [5.08, 5.097, 6.574], [1.699, 1.668, 6.589], [1.675, 5.108, 6.586], [1.702, 3.391, 7.717], [5.1, 3.388, 7.732], [4.97, 0.009, 7.788], [1.745, 6.769, 7.857], [3.394, 3.397, 8.885], [6.736, 0.027, 8.898], [0.033, 3.366, 8.925], [3.395, 1.722, 10.011], [0.134, 5.063, 10.082], [0.118, 1.711, 10.256], [3.437, 4.877, 10.321], [4.986, 6.79, 10.365], [1.975, 6.706, 10.859], [5.206, 3.3, 11.445], [3.546, 1.633, 12.515], [0.121, 4.995, 12.546], [1.028, 2.423, 12.595], [6.099, 0.78, 12.597], [2.629, 4.161, 12.631], [4.307, 5.839, 12.606], [1.829, 6.695, 13.648], [5.224, 3.317, 13.683], [0.974, 4.153, 14.912], [4.367, 0.773, 14.927], [2.684, 2.449, 14.907], [6.063, 5.842, 14.924], [3.515, 4.998, 14.936], [0.147, 1.607, 14.929], [1.836, 6.688, 16.085], [5.222, 3.312, 16.094], [2.667, 4.153, 17.304], [6.053, 0.772, 17.321], [4.381, 5.85, 17.32], [0.989, 2.476, 17.304], [0.14, 5.014, 17.32], [3.522, 1.614, 17.311], [1.835, 6.706, 18.518], [5.211, 3.308, 18.532], [0.984, 4.165, 19.714], [4.366, 0.779, 19.713], [2.677, 2.462, 19.712], [6.062, 5.849, 19.716], [3.523, 5.001, 19.706], [0.139, 1.626, 19.708]]}}], "notes_on_the_results": {"notes": ["in cell 1 the two interfaces together are rich in the semiconductor's anions, as the search could choose among a face's endings and add atoms; a real contact with fewer to draw on could have another barrier", "the search could add or remove atoms at the chemical potentials given, as if from a reservoir, and the interface energy includes what that gained; had the two crystals been their only source, with pure elements left over, the same cells would give 1.60 J/m², or less if those elements reacted in turn"]}, "run_times": ["structure search with the learned potential PET-MAD (110 atoms): 736 s on 16 vCPUs (AMD EPYC).", "r²SCAN relaxation in our DFT code (110 atoms): 88 s on 16 vCPUs (Intel Xeon).", "r²SCAN single point in our DFT code (110 atoms): 810 s on 16 vCPUs (Intel Xeon)."]}